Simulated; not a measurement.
{"formula": "CsInMo2O8", "space_group": "P-3m1", "property": "orbital make-up of the electronic states", "method": {"name": "r²SCAN, with Löwdin's projections of the states", "program": "our DFT code", "known_error": "In our tests on 61 crystals, our DFT code and VASP agreed within 0.05 eV on a centre and 1 point on a share nine times in ten, but another choice of orbitals often changes a share by 10 to 60% of itself, and typically moves a centre by 0.1 eV, or by 0.3 for an early metal's d and 0.7 for a metal's p."}, "notes": ["Our DFT code projects the states on free atoms' orbitals, made orthogonal by Löwdin's method, and our own script averages over energy, so counts and shares are approximate.", "A shell's centre is the mean energy of the middle 80% of its filled states, over all its element's atoms, and its marks are the means around their 10% and 90% points. Its count includes its share of the bonds, so a formally empty shell has one too.", "What a shell has below the lowest energy that is counted, as in the 2s bands of N, O and F, is left out, so its count can be short.", "Energies are from the valence-band top, and states are counted down to −12 eV, or −17 for Cs 5p and In 5s. A shell may have gaps between its marks, so its centre is a mean and needn't be a level. Weight in a distant band can pull a mark far out, and the centre too.", "The shares of the highest filled and the lowest empty state are means over any states that are degenerate with them. Those within 0.3 eV can differ, since a flatter band nearby can outweigh that state.", "The rest of the states lies in shells that aren't named, such as most elements' outer s, or in no orbital, as between the atoms. Most metals' empty p shells aren't projected on, so their neighbours' counts and shares take in part of that weight.", "The empty d shell of Cs isn't projected on, so the other atoms' shares take in part of that weight.", "These states are calculated without spin–orbit coupling, which would split Cs 5p and In 5p.", "The remaining notes are on the crystal's structure and ground state.", "In a wide-gap oxide of Ti, V, Nb, Ta, Mo or W, the gap in r²SCAN is typically 0 to 15% below the measured edge of absorption, by our tests."], "structure": {"cell": {"a": 5.88, "c": 8.112}, "sites": [["Cs", "1a", 0, 0, 0], ["In", "1b", 0, 0, 0.5], ["Mo", "2d", "1/3", "2/3", 0.2744], ["O", "2d", "1/3", "2/3", 0.0622], ["O", "6i", 0.1673, 0.8327, 0.342]], "relaxed_in": "r²SCAN", "starting_structure": "a calculated one from the Open Quantum Materials Database"}, "values": {"filled_shells": {"Cs 5p": {"electrons_per_atom": 6.0, "centre_eV": -5.3, "lower_mark_eV": -5.4, "upper_mark_eV": -4.3}, "In 5s": {"electrons_per_atom": 0.5, "centre_eV": -5.35, "lower_mark_eV": -5.5, "upper_mark_eV": -3.6}, "In 5p": {"electrons_per_atom": 0.7, "centre_eV": -3.57, "lower_mark_eV": -4.5, "upper_mark_eV": -1.1}, "Mo 4d": {"electrons_per_atom": 3.4, "centre_eV": -3.21, "lower_mark_eV": -4.5, "upper_mark_eV": -2.5}, "O 2p": {"electrons_per_atom": 4.8, "centre_eV": -1.56, "lower_mark_eV": -4.0, "upper_mark_eV": -0.2}}, "shares_within_0.3_eV_of_the_valence_band_top_percent": {"O 2p": 98, "the rest": 2}, "shares_within_0.3_eV_of_the_conduction_band_bottom_percent": {"Mo 4d": 52, "O 2p": 32, "In 5s": 5, "In 5p": 2, "the rest": 9}, "shares_of_the_highest_filled_state_percent": {"O 2p": 99, "the rest": 1}, "shares_of_the_lowest_empty_state_percent": {"Mo 4d": 50, "O 2p": 28, "In 5s": 11, "the rest": 10}}, "ground_state": {"method": "r²SCAN", "program": "our DFT code", "energy_above_hull_meV_per_atom": 0, "magnetic_order": "none"}, "notes_on_the_results": {"notes": ["The highest energy at which Cs 5p holds most of the states is −5.14 eV, and the next band begins 0.80 eV above that."]}, "run_times": {"this_property": ["Our DFT code, r²SCAN single point with density of states (12 atoms, 75 k-points, 847-point k-mesh for the density of states): 18 s on 16 vCPUs (Intel Xeon)."]}}